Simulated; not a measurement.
{"molecule": "ZnH2", "what": "The cross section and rate for the ionisation of zinc dihydride by electrons, with its polarisability, in the gas", "formula": "H2Zn", "about": "Each species is calculated as one molecule in vacuum, in its lowest form found. Molecules are chosen to fill series, and some have never been made.", "series": ["The ions of MH2, in the gas", "The ions of ZnHX, in the gas", "The ions of ZnX2, in the gas", "The ions of ZnH₂₋ₙMeₙ, in the gas", "The ions of ZnH₂₋ₙEtₙ, in the gas", "The ions of ZnH₂₋ₙ(iPr)ₙ, in the gas", "The ions of ZnH₂₋ₙ(tBu)ₙ, in the gas", "The ions of ZnH₂₋ₙ(CF3)ₙ, in the gas", "The ions of ZnH₂₋ₙ(vinyl)ₙ, in the gas", "The ions of ZnH₂₋ₙPhₙ, in the gas", "The ions of ZnH₂₋ₙ(SiH3)ₙ, in the gas", "The ions of ZnH₂₋ₙ(SiMe3)ₙ, in the gas", "The ions of ZnH₂₋ₙFₙ, in the gas", "The ions of ZnH₂₋ₙClₙ, in the gas", "The ions of ZnH₂₋ₙBrₙ, in the gas", "The ions of ZnH₂₋ₙIₙ, in the gas", "The ions of ZnH₂₋ₙ(NCO)ₙ, in the gas", "The ions of ZnH₂₋ₙ(NH2)ₙ, in the gas", "The ions of ZnH₂₋ₙ(NHMe)ₙ, in the gas", "The ions of ZnH₂₋ₙ(NHtBu)ₙ, in the gas", "The ions of ZnH₂₋ₙ(NMe2)ₙ, in the gas", "The ions of ZnH₂₋ₙ(NEtMe)ₙ, in the gas", "The ions of ZnH₂₋ₙ(NEt2)ₙ, in the gas", "The ions of ZnH₂₋ₙ(OH)ₙ, in the gas", "The ions of ZnH₂₋ₙ(OMe)ₙ, in the gas", "The ions of ZnH₂₋ₙ(OEt)ₙ, in the gas", "The ions of ZnH₂₋ₙ(OiPr)ₙ, in the gas", "The ions of ZnH₂₋ₙ(OtBu)ₙ, in the gas", "The ions of ZnH₂₋ₙ(OSiMe3)ₙ, in the gas", "The ions of ZnH₂₋ₙ(SH)ₙ, in the gas", "The ions of ZnH₂₋ₙ(SMe)ₙ, in the gas"], "method": {"structure": "The lowest form found of the neutral, a singlet, from starts that the learned potential OrbMol-v2 proposed. It was relaxed in ωB97X-D3(BJ), in PySCF.", "cross_section": "The binary-encounter-Bethe (BEB) model of Kim and Rudd (Phys. Rev. A 50, 3954), a formula with no fitted constant, on the binding and kinetic energies of Hartree–Fock orbitals from PySCF 2.15.1. Those are in def2-TZVP. The level with the largest share (100%) of the orbital that ωB97X-D3(BJ)'s ion lacks is moved to ωB97M-V's vertical ionisation energy, as is any that lies above that, and the others keep Hartree–Fock's energies, which are often too deep. The rates depend strongly on those levels, so they're rougher than the peak. It's the total over all the ions that a collision gives, but leaves out excitation followed by autoionisation. Orbitals of like energies are listed together. Atoms beyond Ne have that basis uncontracted, and SBKJC core potentials, after Huo and Kim (Chem. Phys. Lett. 319, 576). Ionisation from those cores is left out.", "on_G₀W₀'s_levels": "The same sum, on ωB97X-D3(BJ)'s orbitals in that basis, with their binding energies from PySCF's G₀W₀ (density-fitted, by analytic continuation), and with no level moved. Each estimates a band of the photoelectron spectrum, without spin–orbit coupling, though beyond about 20 eV a real band often breaks up into satellites. Levels that DFT puts deeper than 40 eV only keep DFT's energies, and are marked so. A level's make-up is Löwdin's, in the free atoms' orbitals.", "dipole_and_polarisability": "ωB97M-V without its VV10 term, in PySCF, with all electrons in x2c-TZVPPall and diffuse functions. The polarisability is the electronic part alone, from the dipole in small static fields."}, "checks_against_measurements": ["On 13 measured peak cross sections of main-group molecules (etchants, CO2 and halides of Si, Ga, Ge and Sn), BEB on Hartree–Fock's levels is off by a mean of 1.54 Å² (20.6%), and it misses the limits that were set beforehand (20% in values, 50% in their differences, and 85% of those with the right sign). Its mean signed error is -9.8%, and its largest is 3.71 Å². Its differences between related molecules are 38% off, and 10 of the 11 that are clearly not zero have the right sign. On those 13, BEB on G₀W₀'s levels is off by 22.7%, and misses the limits too. On 7 more (alcohols, oxides of nitrogen and C2H2), which are too few to judge, the two are off by 12.5% and 20.6%, or 16.1% and 19.5% with a rough value for SiMe4.", "The rates, and the cross sections away from the peak, aren't checked.", "On 240 measured photoelectron bands up to 20 eV, of 50 small closed-shell molecules with no metal (matched in order), G₀W₀ is off by a mean of 0.24 eV (1.6%) and at most 1.0 eV, which passes the limit of 3% that was set beforehand. On 58 measured first bands of closed shells, many with heavy atoms, G₀W₀ is off by a mean of 0.15 eV (1.3%) and at most 0.5 eV, which passes the limit of 3% that was set beforehand. Radicals' aren't checked.", "On 16 measured polarisabilities (of hydrides, halides, three metallocenes and OsO4), ωB97M-V is off by a mean of 0.31 Å³ (3.6%), which passes the limit of 6% that was set beforehand, as do its trends. It had no case like this one, so this counts as unchecked."], "vertical_ionisation_energy_eV": {"ωB97M-V": 10.88, "PBE0-D3(BJ)": 10.65, "r²SCAN-D4": 10.68, "B2GP-PLYP-D3(BJ)": 10.71, "CCSD(T)": 10.8}, "Hartree–Fock_orbitals_[binding_eV,kinetic_eV,electrons]": [[10.9, 15.9, 2, "moved to the ionisation energy"], [12.8, 27.5, 2], [21.7, 298.3, 10], [106.3, 151.2, 6], [158.6, 79.3, 2]], "BEB_cross_section_Å²": {"12 eV": 0.171, "15 eV": 0.798, "20 eV": 1.71, "30 eV": 2.86, "50 eV": 3.71, "70 eV": 3.86, "100 eV": 3.76, "200 eV": 3.16, "500 eV": 2.1, "1000 eV": 1.38}, "its_peak": {"eV": 72, "Å²": 3.86}, "BEB_rate_coefficient_for_Maxwellian_electrons_m³_per_s": {"kT = 2 eV": {"value": 1.1e-16, "with_the_methods'_highest_and_lowest_ionisation_energies": [1.1e-16, 1.2e-16]}, "kT = 3 eV": {"value": 9.4e-16, "with_the_methods'_highest_and_lowest_ionisation_energies": [9.4e-16, 1e-15]}, "kT = 5 eV": {"value": 6e-15, "with_the_methods'_highest_and_lowest_ionisation_energies": [6e-15, 6.4e-15]}, "kT = 10 eV": {"value": 2.9e-14, "with_the_methods'_highest_and_lowest_ionisation_energies": [2.9e-14, 3.1e-14]}}, "on_G₀W₀'s_levels": {"G₀W₀_levels_[binding_eV,kinetic_eV,electrons,make-up]": [[10.8, 16.7, 2, "96% H 1s"], [12.6, 46.0, 2, "50% Zn 4s, 40% H 1s"], [17.5, 304.8, 8, "100% Zn 3d"], [17.7, 261.8, 2, "89% Zn 3d"], [90.7, 150.6, 6, "100% Zn 3p", "DFT's"], [138.0, 78.8, 2, "99% Zn 3s", "DFT's"]], "BEB_cross_section_Å²": {"12 eV": 0.186, "15 eV": 0.781, "20 eV": 1.7, "30 eV": 2.93, "50 eV": 3.86, "70 eV": 4.07, "100 eV": 4.04, "200 eV": 3.51, "500 eV": 2.4, "1000 eV": 1.59}, "its_peak": {"eV": 78, "Å²": 4.09}, "BEB_rate_coefficient_for_Maxwellian_electrons_m³_per_s": {"kT = 2 eV": 1.1e-16, "kT = 3 eV": 9.4e-16, "kT = 5 eV": 6.1e-15, "kT = 10 eV": 3e-14}, "agreement": "Its first level, at 10.79 eV, is 1% below ωB97M-V's vertical ionisation energy. Its peak is 6% above that on Hartree–Fock's levels, and its rate at kT = 3 eV is within 1% of theirs."}, "in_ωB97M-V": {"dipole_moment_D": 0.0, "mean_polarisability_Å³": 4.28}, "atoms_in_ωB97X-D3(BJ)_Å": "Zn 0.000 0.000 0.000; H 1.442 -0.133 0.530; H -1.442 0.133 -0.529", "run_times": ["ωB97X-D3(BJ) relaxations of a neutral species, with its vibrations, and its single points in four functionals and with spin–orbit coupling, and its ions at that structure, its Hartree–Fock orbitals and its dipole in small fields, in PySCF (3 atoms): 48 s on 4 vCPUs (AMD EPYC).", "ωB97X-D3(BJ) single points of a neutral and its cation, with the neutral's Hartree–Fock orbitals and G0W0 levels, in PySCF (3 atoms): 9 s on 4 vCPUs (AMD EPYC)."]}